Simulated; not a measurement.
{"formula": "Ti2Ni2InBi", "space_group": "I-42d", "property": "relaxed structure and formation energy", "method": {"name": "r²SCAN", "program": "dft", "known_error": "On alloys and other crystals with few anions or none in our tests, it missed measured formation enthalpies by 0.05 eV per atom and volumes by 1.5% on average. Its competing phases and elements may have used one too. Put on one zero, their energies agreed within 0.13 meV per atom in nine of ten, but about one magnetic run in fifty ended in another state."}, "notes": ["A learned potential took the relaxation's first steps, and DFT finished it. No distortion of lower symmetry was looked for, except any that an order of spins or orbitals brings, so the crystal may be unstable against one.", "The values with spin–orbit coupling rest on a further run, with no atom moved. All the others leave it out. In our tests on four compounds of Pb, formation energies lay 0.12 eV per atom below measured enthalpies on average without the coupling, and 0.03 below with it.", "The hull is built from a list of measured and predicted phases of these elements, in the same method. Most of those were relaxed by a learned potential and then loosely by DFT, which in a few left the potential's cell as it was.", "In our tests the cohesive energies of 22 transition metals missed by 0.4 eV per atom on average, and a compound carries its elements' errors in proportion.", "Without spin–orbit coupling, which lowers free atoms of Tl, Pb, Bi and Po, the cohesive energy is too high.", "Our list of phases has no other structure of this formula, so none was compared.", "Without spin–orbit coupling, the gap in r²SCAN of a compound of Pb, Bi or Po can be far wider than the real one, as it is in PbTe and Bi₂Te₃."], "caution": "Some of these results are doubtful; see the notes after them.", "values": {"formation_energy_eV_per_atom": -0.373, "energy_above_hull_meV_per_atom": 0, "cohesive_energy_eV_per_atom": 4.27, "band_gap_eV": 0.47, "gap_is_direct": true, "least_direct_gap_eV": 0.47, "density_g_per_cm3": 8.35, "volume_Å3_per_atom": 17.79, "magnetic_order": "none", "formation_energy_with_spin_orbit_eV_per_atom": -0.352, "band_gap_with_spin_orbit_eV": 0.46, "least_direct_gap_with_spin_orbit_eV": 0.46, "dimensions_of_bonding": 3, "is_polar": false, "nearest_neighbours_Å": {"Ti–Ni": 2.54, "Ni–In": 2.58, "Ni–Bi": 2.59}, "neighbours": {"Ti": "4 Ni (2 at 2.54 and 2 at 2.64 Å), 3 In (1 at 2.92 and 2 at 2.99 Å) and 3 Bi (2 at 2.99 and 1 at 3.07 Å)", "Ni": "4 Ti (2 at 2.54 and 2 at 2.64 Å), 2 In at 2.58 Å and 2 Bi at 2.59 Å", "In": "4 Ni at 2.58 Å and 6 Ti (2 at 2.92 and 4 at 2.99 Å)", "Bi": "4 Ni at 2.59 Å and 6 Ti (4 at 2.99 and 2 at 3.07 Å)"}, "lowest_mixture_of_other_formulas": [{"formula": "Ti2Ni2In", "space_group": "P4_2/mnm", "share_of_atoms": 0.833, "formation_energy_eV_per_atom": -0.444, "structure_is_from": "the Materials Project"}, {"formula": "Bi", "share_of_atoms": 0.167}], "energy_above_that_mixture_meV_per_atom": -4}, "structure": {"cell": {"a": 5.971, "c": 11.973}, "sites": [["Ti", "8c", 0, 0, 0.2436], ["Ni", "8d", 0.2489, 0.25, 0.125], ["In", "4a", 0, 0, 0], ["Bi", "4b", 0, 0, 0.5]], "relaxed_in": "r²SCAN", "before_relaxation": {"source": "a calculated one from the Open Quantum Materials Database", "space_group": "I-42d", "cell": {"a": 5.996, "c": 12.009}, "sites": [["Ti", "8c", 0, 0, 0.244], ["Ni", "8d", 0.2476, 0.25, 0.125], ["In", "4a", 0, 0, 0], ["Bi", "4b", 0, 0, 0.5]]}}, "notes_on_the_results": {"notes": ["With a gap as narrow as this crystal's, r²SCAN can put the wrong valley lowest, as it does in Ge.", "The formation energy is relative to ω-Ti (lower in r²SCAN than its usual form), ferromagnetic fcc Ni, tetragonal In and rhombohedral Bi.", "No moments survive from a start with parallel spins.", "The band gap is direct, at Γ.", "Spin–orbit coupling changes the gap little, and narrows the direct gaps little on average, so the bands are taken not to be inverted by it."]}, "run_times": {"relaxation_and_ground_state": ["The learned potential PET-OMat, first guess at the structure, which DFT may not use (12 atoms): 8 s on 4 vCPUs (AMD EPYC).", "r²SCAN single point, 4 runs (12 atoms): from 14 s (75 k-points) to 27 s (75 k-points, spin-polarised) on 4 vCPUs (AMD EPYC), summing to 82 s.", "r²SCAN relaxation (12 atoms, 5×5×5 k-mesh, 5 steps): 27 s on 4 vCPUs (AMD EPYC).", "r²SCAN single point with band energies, 2 runs (12 atoms, 147 k-points): 19 s (bands at 7 k-points) and 37 s (bands at 70 k-points) on 4 vCPUs (AMD EPYC).", "r²SCAN+SOC single point with band energies, 2 runs (12 atoms, 75 k-points): 22 s (bands at 9 k-points) and 32 s (with a search for the band edges over many further k-points) on 16 vCPUs (AMD EPYC).", "Together these used 26 vCPU-minutes."]}}